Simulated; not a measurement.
{"formula": "Y2GeTe", "space_group": "R-3m", "property": "band gap", "method": {"name": "HSE06, without phonons or spin–orbit coupling, but for the values that name the coupling", "program": "dft", "known_error": "In our tests HSE06 closed several narrow gaps, of up to 0.3 eV, and an optical one of 0.75 eV. A zero can also be false where the real crystal has a lower symmetry."}, "notes": ["The calculation keeps the crystal's symmetry, so it could miss a gap that needs orbitals or charges to order, or atoms to pair."], "structure": {"cell": {"a": 4.23, "c": 21.238}, "sites": [["Y", "6c", 0, 0, 0.2603], ["Ge", "3a", 0, 0, 0], ["Te", "3b", 0, 0, 0.5]], "relaxed_in": "r²SCAN+rVV10", "starting_structure": "a calculated one from the Alexandria database"}, "values": {"band_gap_eV": 0.0, "band_gap_with_spin_orbit_eV": 0.0}, "ground_state": {"method": "r²SCAN+rVV10", "program": "dft", "energy_above_hull_meV_per_atom": 0, "band_gap_eV": 0.0, "band_gap_with_spin_orbit_eV": 0.0, "magnetic_order": "none"}, "notes_on_the_results": {"notes": ["The valence and conduction bands overlap, by at least 0.63 eV.", "When HSE06 is made self-consistent with spin–orbit coupling, any gap is still under 0.05 eV."]}, "run_times": {"this_property": ["HSE06 single point with band energies (4 atoms, 196 k-points, bands at 1 k-point): 13 s on 16 vCPUs (AMD EPYC).", "HSE06+SOC single point with band energies (4 atoms, 196 k-points, bands at 1 k-point): 75 s on 16 vCPUs (AMD EPYC).", "Together these used 23 vCPU-minutes."]}}